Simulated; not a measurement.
{"material": "amorphous SiO₂/largely crystalline HfO₂ with an oxide layer of Tm, at 3.6×10¹⁴ cations/cm²", "family": "thinner and thicker dipole layers between amorphous silica and largely crystalline hafnia", "design": {"dopant": "Tm", "codopant": null, "share": 50, "cations": 4}, "added_cations_1e14_per_cm2": {"Tm": 3.63}, "method": "Learned potentials made this structure. NEP89 quenched the two films, and PET-MAD relaxed them, and then, with every mass set to 25 u, melted the middle of the stack at 5000 K, held it at 3200 K for 4.5 ps, cooled it to 1400 K in 9 ps and then to 100 K, and relaxed it. r²SCAN in our DFT code at 500 eV (PAW, Γ point, dipole correction) then relaxed it for up to 12 steps, towards 0.12 eV/Å. Atoms tagged 0 stayed where the potentials put them, and those tagged 2 moved as one body. The undoped stacks' and crystalline oxides' values were calculated beforehand in our DFT code, with the same PAW files. A threshold shift is the vacuum step of a blank, which is the same stack with a layer of HfO₂, less this stack's. The learned potential is poor for open 4f shells, so it melted Lu in place of Tm, and only the DFT relaxation tells the two apart. There Tm is trivalent, with its 4f electrons held in the core, so their levels are left out of the gap. The blank's layer has as many cations as this one. What HSE06 adds to the blank is taken from a blank with eight. No cell was tested for whether bonds still join the silica to the hafnia.", "check_against_measurements": "At this dose the method failed its check. With La, Al and Y, mean shifts from the blank were 0.165 V off, where predicting no shift gives 0.166, though the three came out in the measured order. From the stack with no layer, which wasn't the check's zero, they were 0.05 V off. The measured values were interpolated or scaled from other doses, and the other elements and quantities are unchecked at this one. No measured shift was compared for Tm.", "limits": "There is no silicon channel, gate metal or fixed charge, and the layer was put at the interface by hand. The potentials have no explicit long-range electrostatics. PET-MAD's energies favour large dipoles more than r²SCAN's do, so it probably exaggerates differences between layers. The slab's free faces can set its gap. The melt's height is fixed by an assumed volume for each oxide, which the added thickness mostly repeats.", "note": "This is one small glass. Its step scatters from glass to glass by 0.6 to 1.2 V, depending on the layer, so only the mean of many is a prediction. A state's shares are as our DFT code divides it among the atoms, and another division would give other shares.", "caution": "Some of these results are doubtful; see the notes after them.", "zero_of_the_shifts": "The blank only adds HfO₂ to HfO₂, which should shift nothing, yet its vacuum step lies 0.21 ± 0.05 V from that of the stack with no layer, for an unknown cause. So the zero of these shifts is unsure by about that much, and those from the blank were mostly more negative than the measured ones. This layer's mean shift is negative from the blank and positive from the stack with no layer, so the calculation doesn't show which way it moves a threshold.", "threshold_shift_of_all_cells_V": {"mean": -0.012, "standard_error": 0.068, "cells": 128, "mean_from_the_stack_with_no_layer": 0.201}, "r2SCAN": {"vacuum_step_hafnia_less_silica_eV": -2.014, "slab_gap_eV": 3.443, "highest_filled_state_shares": {"O": 0.95, "Si": 0.02, "Hf": 0.0, "Tm": 0.02}, "lowest_empty_state_shares": {"O": 0.44, "Si": 0.0, "Hf": 0.56, "Tm": 0.0}, "threshold_shift_V": 0.626, "largest_force_left_eV_per_angstrom": 0.096, "dopants": {"Tm": {"effective_coordination_number": 4.59, "oxygen_bond_angstrom": 2.175, "share_of_its_oxygens_on_Si": 0.65, "share_of_its_oxygens_on_Hf": 0.41}}, "Si_O_Si_bridges": 41, "oxygens_on_one_Si": 14, "O_O_bonds": 0}, "structure_from_the_learned_potentials": {"cell_angstrom": [10.5, 10.5, 28.0], "elements": "O O Si O Si O O O O O Si Si O O O O O O O Si O O Si O O O O O Si O O O O Si O Si O Si O O Si O O O Si O O O Si O Si Si Si Si Si O O O O O O O O O Si Si Si Si O Si O Si O O O Hf O O O O O O O Hf Hf O O O O O Hf Hf O O O O O O Hf Hf O O Hf O Hf O O Hf Hf O Hf Hf O O Hf O Hf O O Hf O O O O O O Hf O Hf O O Hf O O O Hf O Hf Hf O O Hf Hf O Tm Tm O O O O Tm Tm O O", "tags": "1110110010000111110001001100101010111010100110110100000000110000011111112122121211122221112122111121111112211221122212222121222211221112112221121111111111", "positions_angstrom": [[1.033, 5.744, 11.742], [10.28, 4.635, 9.642], [1.278, 0.672, 9.331], [2.556, 7.418, 8.763], [2.342, 1.99, 11.834], [7.69, 3.055, 13.016], [2.048, 0.667, 7.936], [3.734, 3.728, 6.002], [1.286, 9.635, 9.875], [0.396, 8.59, 7.718], [4.088, 7.032, 8.412], [5.14, 9.681, 6.883], [4.251, 5.845, 7.325], [3.665, 1.486, 12.591], [6.792, 0.47, 12.681], [3.157, 5.082, 14.36], [0.162, 7.277, 9.898], [9.119, 5.996, 11.751], [7.866, 5.01, 7.613], [4.957, 4.532, 6.687], [5.914, 10.472, 8.085], [8.269, 10.448, 9.274], [1.022, 4.642, 8.576], [4.654, 8.32, 7.623], [8.53, 1.846, 10.992], [6.44, 8.859, 10.214], [7.579, 8.41, 7.914], [7.849, 2.363, 8.353], [0.197, 1.352, 13.979], [9.134, 9.117, 5.841], [2.401, 3.593, 11.903], [1.551, 3.405, 7.664], [7.091, 4.28, 9.976], [1.189, 8.236, 9.066], [0.445, 0.152, 15.032], [10.275, 5.921, 10.671], [3.586, 5.941, 12.01], [7.139, 3.821, 8.433], [4.639, 0.423, 14.759], [9.204, 5.132, 5.47], [2.45, 5.07, 11.264], [6.347, 9.361, 5.808], [3.873, 10.435, 6.21], [2.303, 4.946, 9.629], [7.96, 1.508, 12.466], [7.524, 7.031, 5.727], [4.491, 8.689, 11.872], [1.052, 1.448, 12.633], [2.306, 0.413, 6.352], [2.226, 1.522, 10.322], [7.704, 5.474, 6.065], [7.001, 9.549, 8.908], [0.225, 5.644, 5.858], [2.143, 3.384, 6.122], [7.676, 8.526, 6.288], [5.615, 3.677, 7.904], [6.231, 4.824, 5.658], [2.024, 1.841, 5.619], [4.876, 6.812, 9.78], [10.344, 1.421, 9.168], [0.423, 7.21, 5.402], [0.58, 5.734, 7.452], [1.295, 9.807, 5.686], [1.266, 4.502, 5.293], [0.193, 8.676, 6.127], [3.439, 6.516, 13.599], [5.468, 7.787, 10.979], [8.733, 1.465, 9.422], [6.347, 6.879, 11.965], [6.839, 3.449, 14.399], [6.985, 5.054, 14.317], [4.288, 1.809, 14.046], [9.082, 6.895, 20.872], [10.004, 7.88, 15.614], [7.333, 9.648, 22.646], [5.585, 8.359, 22.266], [3.787, 5.595, 19.045], [2.087, 4.375, 20.682], [3.853, 8.332, 18.955], [3.836, 1.965, 22.705], [0.444, 5.432, 15.085], [7.248, 2.641, 15.71], [3.811, 0.357, 18.959], [9.089, 3.116, 22.27], [0.334, 0.531, 21.172], [5.59, 4.367, 20.685], [0.338, 1.965, 22.699], [4.06, 3.115, 18.19], [2.26, 0.172, 16.924], [7.113, 3.151, 18.445], [9.083, 8.36, 22.264], [8.89, 4.361, 18.538], [3.83, 9.649, 22.64], [7.334, 7.207, 22.693], [4.705, 7.238, 14.365], [3.242, 2.423, 15.19], [5.459, 8.214, 17.077], [7.212, 0.22, 19.001], [7.334, 5.776, 21.166], [7.573, 1.475, 17.363], [1.782, 7.827, 17.523], [8.994, 5.664, 17.084], [5.513, 9.664, 18.535], [1.675, 2.786, 17.273], [2.138, 9.522, 18.597], [3.832, 7.209, 22.692], [3.834, 4.404, 22.638], [2.236, 4.192, 18.603], [0.28, 1.141, 16.98], [0.33, 9.65, 22.637], [3.833, 5.778, 21.166], [1.876, 4.034, 15.366], [7.279, 5.588, 19.098], [7.338, 1.963, 22.707], [3.835, 0.531, 21.178], [0.336, 4.406, 22.633], [3.818, 7.0, 17.485], [5.588, 9.618, 20.688], [2.085, 6.898, 20.868], [5.589, 3.113, 22.273], [2.087, 1.645, 20.884], [0.384, 2.644, 14.93], [5.584, 6.892, 20.876], [2.27, 5.366, 16.948], [2.082, 9.621, 20.682], [9.087, 4.37, 20.683], [2.087, 3.117, 22.268], [5.588, 1.642, 20.891], [3.765, 1.467, 16.985], [8.942, 0.252, 16.556], [9.085, 1.646, 20.886], [7.336, 0.528, 21.179], [0.523, 0.28, 18.837], [0.392, 5.202, 18.863], [9.463, 2.541, 17.752], [2.083, 8.361, 22.261], [9.738, 8.758, 13.089], [5.643, 4.477, 18.556], [0.334, 5.78, 21.16], [7.339, 4.404, 22.641], [9.078, 9.621, 20.686], [0.267, 6.479, 16.768], [9.089, 9.443, 14.73], [0.335, 7.21, 22.688], [5.553, 9.427, 13.513], [0.183, 6.998, 13.49], [5.351, 3.003, 13.915], [2.159, 7.458, 13.739], [5.289, 5.597, 16.935], [7.229, 8.665, 14.727], [7.259, 5.069, 11.843], [6.455, 6.796, 15.467], [9.153, 1.008, 13.523], [5.604, 0.708, 17.142]]}, "structure_after_r2SCAN": {"cell_angstrom": [10.5, 10.5, 28.0], "elements": "O O Si O Si O O O O O Si Si O O O O O O O Si O O Si O O O O O Si O O O O Si O Si O Si O O Si O O O Si O O O Si O Si Si Si Si Si O O O O O O O O O Si Si Si Si O Si O Si O O O Hf O O O O O O O Hf Hf O O O O O Hf Hf O O O O O O Hf Hf O O Hf O Hf O O Hf Hf O Hf Hf O O Hf O Hf O O Hf O O O O O O Hf O Hf O O Hf O O O Hf O Hf Hf O O Hf Hf O Tm Tm O O O O Tm Tm O O", "tags": "1110110010000111110001001100101010111010100110110100000000110000011111112122121211122221112122111121111112211221122212222121222211221112112221121111111111", "positions_angstrom": [[0.963, 5.659, 11.758], [10.258, 4.61, 9.622], [1.25, 0.668, 9.313], [2.556, 7.418, 8.763], [2.217, 1.963, 11.804], [7.455, 3.026, 12.959], [2.048, 0.667, 7.936], [3.734, 3.728, 6.002], [1.263, 9.638, 9.875], [0.396, 8.59, 7.718], [4.088, 7.032, 8.412], [5.14, 9.681, 6.883], [4.251, 5.845, 7.325], [3.469, 1.341, 12.6], [6.582, 0.451, 12.704], [2.944, 5.122, 14.344], [0.189, 7.254, 9.917], [9.068, 6.012, 11.71], [7.866, 5.01, 7.613], [4.957, 4.532, 6.687], [5.914, 10.472, 8.085], [8.287, 10.426, 9.247], [1.022, 4.642, 8.576], [4.654, 8.32, 7.623], [8.371, 1.801, 10.971], [6.42, 8.888, 10.219], [7.579, 8.41, 7.914], [7.849, 2.363, 8.353], [-0.011, 1.399, 13.877], [9.134, 9.117, 5.841], [2.4, 3.555, 11.93], [1.551, 3.405, 7.664], [7.091, 4.293, 9.973], [1.189, 8.236, 9.066], [0.227, 0.227, 14.967], [10.247, 5.891, 10.646], [3.523, 5.931, 12.011], [7.139, 3.821, 8.433], [4.396, 0.455, 14.835], [9.204, 5.132, 5.47], [2.402, 5.03, 11.278], [6.347, 9.361, 5.808], [3.873, 10.435, 6.21], [2.281, 4.931, 9.646], [7.747, 1.482, 12.419], [7.524, 7.031, 5.727], [4.385, 8.698, 11.796], [0.859, 1.477, 12.535], [2.306, 0.413, 6.352], [2.192, 1.544, 10.282], [7.704, 5.474, 6.065], [7.001, 9.549, 8.908], [0.225, 5.644, 5.858], [2.143, 3.384, 6.122], [7.676, 8.526, 6.288], [5.615, 3.677, 7.904], [6.231, 4.824, 5.658], [2.024, 1.841, 5.619], [4.888, 6.809, 9.778], [10.319, 1.434, 9.202], [0.423, 7.21, 5.402], [0.58, 5.734, 7.452], [1.295, 9.807, 5.686], [1.266, 4.502, 5.293], [0.193, 8.676, 6.127], [3.294, 6.529, 13.571], [5.434, 7.824, 10.961], [8.703, 1.45, 9.417], [6.305, 6.969, 12.004], [6.593, 3.408, 14.332], [6.768, 5.012, 14.291], [4.05, 1.795, 14.027], [8.745, 6.829, 20.78], [9.78, 7.928, 15.529], [6.995, 9.582, 22.554], [5.248, 8.293, 22.174], [3.464, 5.552, 18.959], [1.75, 4.31, 20.59], [3.541, 8.293, 18.853], [3.499, 1.899, 22.613], [0.194, 5.483, 14.979], [6.978, 2.568, 15.629], [3.494, 0.308, 18.884], [8.752, 3.051, 22.178], [-0.003, 0.466, 21.08], [5.253, 4.301, 20.594], [0.001, 1.9, 22.607], [3.741, 3.075, 18.071], [1.975, 0.124, 16.847], [6.802, 3.121, 18.338], [8.746, 8.294, 22.172], [8.561, 4.364, 18.424], [3.493, 9.584, 22.548], [6.997, 7.142, 22.601], [4.552, 7.233, 14.36], [2.953, 2.427, 15.101], [5.222, 8.15, 17.05], [6.932, 0.16, 18.939], [6.997, 5.71, 21.074], [7.293, 1.43, 17.3], [1.477, 7.782, 17.442], [8.634, 5.699, 16.959], [5.224, 9.621, 18.467], [1.356, 2.758, 17.162], [1.839, 9.478, 18.506], [3.494, 7.144, 22.6], [3.497, 4.339, 22.546], [1.915, 4.146, 18.497], [-0.01, 1.121, 16.926], [-0.007, 9.585, 22.545], [3.496, 5.713, 21.074], [1.616, 4.056, 15.262], [6.948, 5.547, 19.011], [7.001, 1.897, 22.615], [3.498, 0.466, 21.086], [-0.001, 4.34, 22.542], [3.525, 6.954, 17.394], [5.251, 9.552, 20.596], [1.748, 6.832, 20.776], [5.252, 3.048, 22.181], [1.75, 1.58, 20.792], [0.112, 2.748, 14.742], [5.247, 6.826, 20.784], [1.964, 5.339, 16.876], [1.745, 9.556, 20.59], [8.75, 4.305, 20.591], [1.75, 3.051, 22.176], [5.25, 1.576, 20.799], [3.486, 1.401, 16.867], [8.677, 0.23, 16.484], [8.748, 1.58, 20.794], [6.999, 0.463, 21.087], [0.21, 0.228, 18.755], [0.05, 5.166, 18.762], [9.163, 2.531, 17.676], [1.746, 8.296, 22.17], [9.507, 8.793, 13.006], [5.311, 4.413, 18.47], [-0.004, 5.715, 21.068], [7.002, 4.338, 22.549], [8.741, 9.555, 20.594], [-0.048, 6.484, 16.663], [8.846, 9.482, 14.632], [-0.002, 7.144, 22.596], [5.314, 9.391, 13.532], [0.03, 7.054, 13.39], [5.096, 2.995, 13.853], [2.03, 7.502, 13.659], [4.999, 5.555, 16.867], [7.016, 8.663, 14.736], [7.167, 5.113, 11.842], [6.314, 6.762, 15.512], [8.949, 1.007, 13.462], [5.328, 0.675, 17.132]]}, "notes_on_the_results": {"known_limit": "Where our DFT code holds a lanthanide's 4f shell in the core, it uses pslibrary's PAW files with an added f projector. That projector was set by agreement with VASP, so a repeat in VASP isn't wholly independent. "}, "run_times": ["melt and quench of 2 cells with the learned potential PET-MAD, 64 runs (154 atoms): 1,906 to 5,126 s each on 4 vCPUs (AMD EPYC, Intel Xeon).", "r²SCAN relaxation in our DFT code, 128 runs (154 atoms): 114 to 823 s each on 16 vCPUs (AMD EPYC, Intel Xeon).", "HSE06 single point in our DFT code, 4 runs (154 atoms): 477 to 564 s each on 16 vCPUs (AMD EPYC)."]}